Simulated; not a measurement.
{"formula": "BaTaSbO6", "space_group": "P-31c", "property": "electronic permittivity and Born charges", "method": {"name": "HSE06 perturbation theory, with the ions held, on the structure from r²SCAN", "program": "dft", "known_error": "In our tests of HSE06 on 19 crystals without moments, the electronic permittivity was typically 2% from the measured one, and at worst 35% too low."}, "notes": ["The indices and the reflectance, at normal incidence, hold well below the gap and above the vibrations, and the polarisability is by Clausius and Mossotti's relation. A single permittivity is a mean over directions, and the single index and the reflectance follow from the mean electronic permittivity. The principal indices are listed lowest first, and the birefringence is their spread.", "Tensors have x along a and y in the plane of a and b, and a Born tensor is that of the atom at its site's listed position, with a row for each direction of the field.", "The structure's stability wasn't tested in HSE06.", "The values leave out spin–orbit coupling.", "The remaining notes are on the crystal's structure and ground state.", "In a wide-gap oxide of Ti, V, Nb, Ta, Mo or W, the gap in r²SCAN is typically 0 to 15% below the measured edge of absorption, by our tests."], "structure": {"cell": {"a": 5.363, "c": 11.422}, "sites": [["Ba", "2b", 0, 0, 0], ["Ta", "2c", "1/3", "2/3", 0.25], ["Sb", "2d", "2/3", "1/3", 0.25], ["O", "12i", -0.0006, 0.3917, 0.1524]], "relaxed_in": "r²SCAN", "starting_structure": "a calculated one from the Alexandria database"}, "values": {"electronic_permittivity": 3.37, "refractive_index": 1.83, "principal_refractive_indices": [1.701, 1.898, 1.898], "birefringence": 0.197, "reflectance_below_the_gap": 0.087, "electronic_polarisability_Å3_per_formula_unit": 15.0, "electronic_permittivity_tensor": [[3.6, 0, 0], [0, 3.6, 0], [0, 0, 2.89]], "born_charges_e": [{"site": "Ba", "mean": 2.85, "tensor": [[2.57, 0.07, 0], [-0.07, 2.57, 0], [0, 0, 3.41]]}, {"site": "Ta", "mean": 5.61, "tensor": [[6.5, 0, 0], [0, 6.5, 0], [0, 0, 3.83]]}, {"site": "Sb", "mean": 4.45, "tensor": [[5.34, 0, 0], [0, 5.34, 0], [0, 0, 2.67]]}, {"site": "O", "mean": -2.15, "tensor": [[-2.54, -0.77, -0.08], [-0.87, -2.27, -0.66], [0.02, -0.61, -1.65]]}]}, "ground_state": {"method": "r²SCAN", "program": "dft", "energy_above_hull_meV_per_atom": 42, "magnetic_order": "none"}, "run_times": {"this_property": ["HSE06 single point (18 atoms, 12 k-points): 21 s on 16 vCPUs (Intel Xeon).", "HSE06 DFPT permittivity and Born charges with their ground state (18 atoms, 12 k-points, further k-points of its own for the field's response): 55 s on 16 vCPUs (AMD EPYC).", "Together these used 20 vCPU-minutes."]}}